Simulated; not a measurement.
{"material": "amorphous Ta₅₉Ba₂₃Si₁₈ oxide", "family": "optical oxide films and glasses", "design": {"base": "Ta", "second": "Si", "second_percent": 18, "third": "Ba", "third_percent": 23, "fourth": null, "fourth_percent": 0}, "nominal_atomic_percent": {"Ba": 7.5, "O": 67.37, "Si": 5.87, "Ta": 19.25}, "method": "One cell of this glass, which learned potentials quenched from the melt and DFT then relaxed. One cell's values scatter about the glass's. Springs kept the hot anions from pairing. So fast a quench leaves more disorder than a real glass has, and the composition may really crystallise or unmix. VASP then calculated the cells in r²SCAN+rVV10 at one k-point, without spin. A cell counts as relaxed if no force is over 0.15 eV/Å. A learned potential proposes how the ions follow a strain or a field, and directions in which it slides are pinned. That can leave one cell's modulus a fifth too high. The moduli are Voigt's averages, an upper bound. Neighbours are counted within 1.32 times the cation's usual distance to its three nearest anions, and their means are over the cations. The mean bond length averages each kind of bond's median. The formation energy is from the elements' crystals and molecules, whose runs had their own cutoff and k-meshes, with no correction. The electrons' responses are plain r²SCAN's. The spectrum is of independent electrons on a finer mesh, with the empty bands raised by HSE06's shift. Tauc's line is fitted where α is 30,000 to 200,000 per cm, and no gap is given where it ends well below the cells' lowest transitions. The index is at 633 nm, from ε∞ in a finite field, with that spectrum's dispersion.", "check_against_measurements": {"summary": "Against measurements on dense films and bulk glasses of oxides and oxynitrides, this method's mean error, and its root-mean-square error in a change, were: density 1% low and 5% (45 cases); Young's modulus 18% low and 21% (29 cases); index 1% high and 3% (34 cases); dielectric constant κ 3% low and 37% (76 cases); Tauc gap 13% low and 23% (31 cases, and 1 with no value). Over amorphous materials of all sorts, they were 1% high and 2% for 50 bond lengths, and 1% high and 13% for 53 coordination numbers. No formation energy or thermal conductivity was compared.", "properties": {"density": {"bar": "met", "least_change_taken_as_resolved": "12%"}, "Young's modulus": {"bar": "missed, with an error in a change of 21% (23% among films), against a bar of 11% and 64% for predicting no change", "least_change_taken_as_resolved": "26%"}, "refractive index": {"bar": "missed, with an error in a change of 4.1% among films, against a bar of 3.5% and 19% for predicting no change", "least_change_taken_as_resolved": "7%"}, "dielectric constant κ": {"bar": "missed, with an error in a change of 37% (45% among films), against a bar of 15% and 90% for predicting no change", "least_change_taken_as_resolved": "57%"}, "Tauc gap": {"bar": "missed, with an error in a change of 23%, against a bar of 9% and 39% for predicting no change", "least_change_taken_as_resolved": "26%"}, "mean bond length": {"bar": "missed, with an error in a change of 2.7% among films, against a bar of 2% and 22% for predicting no change", "least_change_taken_as_resolved": "4%"}, "mean coordination number": {"bar": "missed, with an error in a change of 13% (15% among films), against a bar of 10% and 69% for predicting no change", "least_change_taken_as_resolved": "17%"}}}, "atoms_in_the_cell": {"Ba": 8, "O": 70, "Si": 6, "Ta": 20}, "density_g_per_cm3": 6.184, "youngs_modulus_gpa": 67.482, "mean_coordination": 6.029, "mean_bond_length_angstrom": 2.221, "formation_energy_ev_per_atom": -3.135, "bulk_modulus_gpa": 47.219, "shear_modulus_gpa": 26.74, "failures": [], "structure_from_the_learned_potential": {"cubic_cell_side_angstrom": 11.853, "positions_angstrom": {"Ba": [[10.399, 11.555, 3.923], [7.184, 9.499, 2.343], [9.038, 4.712, 1.391], [0.478, 2.552, 7.442], [4.269, 7.556, 8.405], [0.873, 9.86, 7.823], [6.153, 4.025, 10.66], [3.002, 3.675, 3.932]], "O": [[4.411, 11.28, 10.532], [2.838, 11.508, 0.52], [5.986, 9.728, 11.727], [6.762, 2.851, 3.197], [9.909, 7.164, 0.318], [1.708, 3.711, 0.405], [10.813, 3.067, 0.051], [3.468, 8.817, 3.992], [7.442, 2.198, 5.514], [10.015, 10.444, 8.668], [0.564, 5.816, 7.614], [3.581, 8.607, 10.774], [1.114, 4.447, 9.668], [7.851, 4.909, 6.252], [7.072, 5.737, 3.512], [10.343, 4.088, 6.452], [11.634, 3.646, 2.654], [0.743, 7.746, 0.065], [3.935, 3.884, 9.057], [8.151, 2.426, 11.037], [8.118, 10.853, 10.476], [5.709, 0.329, 5.858], [11.232, 11.714, 6.782], [4.729, 10.787, 1.951], [2.158, 1.799, 2.226], [3.191, 8.588, 1.292], [4.505, 5.441, 2.961], [2.006, 2.109, 9.392], [9.608, 9.585, 1.797], [3.357, 5.486, 11.08], [5.436, 4.011, 5.403], [6.013, 9.462, 8.756], [2.767, 1.757, 5.971], [10.188, 9.215, 4.68], [1.888, 7.033, 9.625], [10.684, 9.805, 11.111], [5.075, 2.167, 7.364], [2.296, 7.81, 6.742], [10.299, 0.48, 11.162], [0.381, 10.149, 1.211], [11.789, 7.1, 5.294], [2.28, 11.136, 3.505], [11.518, 0.8, 1.612], [5.448, 7.518, 2.304], [6.47, 5.276, 1.018], [7.523, 0.011, 3.442], [1.112, 1.276, 11.564], [1.254, 11.116, 10.261], [4.579, 1.188, 3.414], [8.321, 5.41, 10.814], [11.635, 7.938, 2.817], [10.202, 1.269, 8.738], [10.064, 3.723, 9.202], [3.11, 5.049, 6.609], [9.159, 4.045, 4.012], [3.175, 0.102, 8.369], [0.792, 4.451, 5.193], [3.707, 2.133, 11.195], [2.462, 6.311, 1.539], [2.478, 6.411, 4.255], [3.094, 10.719, 5.907], [5.724, 5.427, 7.943], [8.769, 8.462, 9.938], [11.251, 6.41, 9.921], [11.231, 1.998, 4.879], [9.113, 6.191, 8.359], [8.503, 0.224, 7.108], [6.384, 0.445, 8.865], [0.94, 9.445, 4.813], [7.688, 2.969, 8.108]], "Si": [[9.408, 9.95, 10.102], [0.758, 5.955, 9.2], [2.482, 9.916, 4.604], [11.503, 8.414, 4.391], [9.993, 11.841, 7.772], [5.926, 5.931, 2.339]], "Ta": [[9.058, 4.466, 7.726], [6.408, 1.243, 4.117], [0.008, 11.498, 11.803], [4.141, 9.977, 0.259], [7.242, 4.203, 4.657], [1.536, 6.306, 5.996], [2.694, 0.656, 10.345], [6.269, 10.721, 9.962], [9.827, 2.232, 10.463], [3.859, 0.543, 6.692], [3.482, 7.188, 2.839], [11.006, 8.612, 1.135], [11.011, 3.721, 4.533], [4.632, 4.17, 7.263], [6.997, 1.414, 7.334], [0.46, 2.529, 1.218], [2.455, 7.23, 11.642], [3.271, 0.284, 2.333], [9.44, 6.728, 10.282], [2.666, 3.741, 10.56]]}}, "structure_relaxed_by_dft": {"cubic_cell_side_angstrom": 11.727, "positions_angstrom": {"Ba": [[10.699, 11.372, 3.953], [7.406, 9.086, 3.227], [8.895, 4.554, 1.233], [0.605, 2.598, 7.317], [4.33, 7.424, 8.242], [0.772, 9.521, 8.037], [6.004, 3.907, 10.488], [2.982, 3.724, 3.696]], "O": [[4.337, 11.082, 10.409], [2.991, 11.454, 0.591], [6.049, 9.726, 11.649], [6.809, 2.827, 3.073], [10.028, 6.784, 0.116], [1.815, 3.592, 0.485], [10.827, 3.033, 11.711], [3.439, 8.731, 4.082], [7.406, 2.209, 5.447], [9.941, 10.339, 8.61], [0.83, 5.525, 7.545], [3.805, 8.416, 10.752], [0.868, 4.733, 9.979], [7.708, 4.877, 6.158], [7.057, 5.827, 3.428], [10.244, 4.099, 6.374], [11.525, 3.682, 2.614], [0.796, 7.711, 0.0], [3.268, 3.805, 8.54], [8.17, 2.503, 10.984], [8.056, 10.888, 10.337], [5.663, 0.32, 5.8], [11.192, 11.476, 6.684], [4.662, 10.554, 2.149], [2.049, 1.685, 2.365], [3.036, 8.564, 1.314], [4.522, 5.596, 3.114], [1.57, 2.104, 9.578], [9.23, 8.952, 1.611], [3.438, 5.39, 10.769], [5.372, 3.901, 5.225], [5.988, 9.349, 8.614], [2.809, 1.791, 5.828], [9.879, 8.968, 4.51], [1.966, 7.09, 9.437], [10.547, 9.665, 11.058], [5.045, 2.156, 7.307], [2.221, 7.789, 6.614], [10.275, 0.476, 10.917], [0.148, 10.005, 1.431], [11.505, 6.916, 5.335], [2.173, 10.992, 3.617], [11.22, 0.82, 1.622], [5.414, 7.583, 2.148], [6.289, 5.183, 0.996], [7.535, 11.691, 3.45], [1.191, 1.117, 11.688], [1.273, 10.887, 10.305], [4.572, 1.236, 3.391], [8.099, 5.43, 10.501], [11.436, 7.65, 2.792], [10.144, 1.334, 8.523], [10.011, 3.848, 9.129], [3.246, 5.211, 6.218], [9.073, 4.105, 3.924], [3.062, 0.337, 8.344], [0.855, 4.363, 5.121], [3.732, 2.185, 10.868], [2.625, 6.166, 1.398], [2.208, 6.448, 4.022], [2.964, 10.581, 5.999], [5.596, 5.129, 8.008], [8.576, 8.426, 9.918], [11.125, 6.903, 9.305], [11.063, 1.997, 4.837], [8.938, 6.244, 8.097], [8.445, 0.156, 6.994], [6.277, 0.471, 8.77], [0.789, 9.252, 4.748], [7.676, 2.909, 8.043]], "Si": [[9.285, 9.899, 10.043], [0.751, 6.062, 9.065], [2.358, 9.75, 4.7], [11.245, 8.174, 4.351], [9.948, 11.701, 7.654], [5.873, 6.0, 2.275]], "Ta": [[8.935, 4.468, 7.622], [6.425, 1.237, 4.046], [11.687, 11.312, 0.057], [4.237, 9.867, 0.365], [7.168, 4.211, 4.52], [1.541, 6.238, 5.863], [2.633, 0.662, 10.324], [6.206, 10.599, 9.854], [9.805, 2.262, 10.282], [3.812, 0.549, 6.64], [3.426, 7.225, 2.781], [10.854, 8.323, 1.09], [10.897, 3.731, 4.486], [4.486, 4.059, 7.07], [6.97, 1.371, 7.242], [0.482, 2.473, 1.277], [2.516, 7.149, 11.462], [3.264, 0.216, 2.459], [9.313, 6.704, 10.02], [2.483, 3.753, 10.397]]}}, "run_times": ["melt and quench on the learned potential PET-MAD-S 1.6 (with VASP's single points, to correct its pressure), 6 runs (102 to 104 atoms): 9,008 to 10,919 s each on 4 vCPUs (AMD EPYC).", "r²SCAN+rVV10 relaxation in VASP, 6 runs (102 to 104 atoms): 922 to 2,841 s each on 16 vCPUs (AMD EPYC).", "r²SCAN response to a field in VASP, 4 runs (102 to 104 atoms): 1,954 to 3,166 s each on 16 vCPUs (AMD EPYC).", "r²SCAN+rVV10 force constants in VASP, 4 runs (102 to 104 atoms): 578 to 1,176 s each on 16 vCPUs (AMD EPYC, Intel Xeon).", "r²SCAN+rVV10 elastic constants in VASP, 6 runs (102 to 104 atoms): 1,061 to 2,107 s each on 16 vCPUs (AMD EPYC, Intel Xeon).", "HSE06 levels in VASP, 4 runs (102 to 104 atoms): 272 to 440 s each on 16 vCPUs (AMD EPYC).", "r²SCAN optical spectrum in VASP, 4 runs (102 to 104 atoms): 741 to 1,504 s each on 16 vCPUs (AMD EPYC)."]}